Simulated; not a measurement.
{"series": "Sb on Se's site in different crystals", "what_changes": "the host, in order of its band gap", "about": "These values are gathered from the members' own records, and the series may have further members that aren't given here. A pair of members is compared in the methods that have both. The methods disagree on it if two put it in opposite orders, each by more than any stated margin, and it's otherwise too close to tell if one is within that margin. Signs are counted likewise. A percentage is null where the mean size is within the margin. Agreement between methods doesn't show that they're right.", "quantities": [{"quantity": "the donor level, at which it stops being positive, in eV below the conduction-band bottom", "methods_and_checks": ["Each member is one guest atom in a supercell at one k-point, corrected for the cell's size, and usually by a larger cell in r²SCAN, which in narrow gaps has four. With VASP its structures were searched for in PBEsol and relaxed in r²SCAN, with rVV10 where that is named. The hybrids HSE06 and DD-RSH-CAM, in our DFT code, start mainly from those and from each other's, and r²SCAN's levels are set against HSE06's band edges, so the three aren't independent. Spin–orbit coupling is left out. Where an element has several sites, members may be on different ones. A value that isn't settled is left out, and the members' own records have further doubts. On 104 measured levels r²SCAN was 14% of the gap off on average, which passed our mark. It missed on 3d metals on a site and in Ge. On 105 measured levels HSE06 was 13% of the gap off on average, which passed our mark. It missed on 3d metals on a site, on interstitials and in Ge. On 98 measured levels DD-RSH-CAM was 16% of the gap off on average, which passed our mark. It missed on 3d metals on a site, on interstitials, in Ge, on single acceptors, on interstitial hydrogen and on 3d metals. The tests of the method as it's run here weren't blind: the calculation, and our rules for which values count, were refined after results on those cases had been seen, though nothing was fitted to them. In earlier blind tests against measurement, all three passed our mark on hydrogen and missed it on single donors, and r²SCAN passed it on 3d metals and missed it on single acceptors. A level in the gap is never negative, so the tally of signs says nothing here."], "members": [{"member": "PbSe (Fm-3m)", "note": "None was found in each method."}, {"member": "Bi2Se3 (R-3m)", "note": "It is (+5/−1) in each method.", "r²SCAN+rVV10": 0.59, "HSE06": 0.51, "DD-RSH-CAM": 0.51}, {"member": "As2Se3 (C2/m)", "note": "It is (+1/−1) in r²SCAN+rVV10 and DD-RSH-CAM. It isn't settled in HSE06. HSE06 isn't given the part of the larger supercell's change that it has already gained.", "r²SCAN+rVV10": 0.74, "DD-RSH-CAM": 0.58}, {"member": "InSe (R3m)", "note": "None was found in r²SCAN+rVV10 and HSE06. It isn't settled in DD-RSH-CAM."}, {"member": "MoSe2 (P6_3/mmc)", "note": "None was found in each method."}, {"member": "GeSe (Pnma)", "note": "A spread carrier makes it less sure in HSE06 and DD-RSH-CAM.", "r²SCAN+rVV10": 1.31, "HSE06": 1.36, "DD-RSH-CAM": 1.28}, {"member": "CdSe (P6_3mc)", "note": "It is (+3/0) in HSE06 and DD-RSH-CAM. It isn't settled in r²SCAN+rVV10.", "HSE06": 1.28, "DD-RSH-CAM": 1.52}, {"member": "Ge4Se3S (P-1)", "note": "None is counted, though there may be one, in each method."}, {"member": "WSe2 (P6_3/mmc)", "note": "None was found in each method."}, {"member": "Ge4SeS3 (P-1)", "note": "A spread carrier makes it less sure in DD-RSH-CAM.", "r²SCAN+rVV10": 1.41, "HSE06": 1.53, "DD-RSH-CAM": 1.46}, {"member": "As2Se3 (P2_1/c)", "r²SCAN+rVV10": 1.49, "HSE06": 1.48, "DD-RSH-CAM": 1.53}, {"member": "GeSe2 (I-42d)", "r²SCAN+rVV10": 1.61, "HSE06": 1.63, "DD-RSH-CAM": 1.85}, {"member": "GeAsSe (Pnna)", "r²SCAN+rVV10": 1.7, "HSE06": 1.61, "DD-RSH-CAM": 1.69}, {"member": "ZnSe (F-43m)", "note": "It isn't settled in r²SCAN.", "HSE06": 1.95, "DD-RSH-CAM": 2.29}, {"member": "MgZn7Se8 (F-43m)", "note": "It isn't settled in r²SCAN.", "HSE06": 2.09, "DD-RSH-CAM": 2.46}, {"member": "MgZn3Se4 (P-43m)", "note": "It was also given starting structures that our other runs suggested, which other members may have lacked.", "r²SCAN": 2.05, "HSE06": 2.04, "DD-RSH-CAM": 2.41}, {"member": "Zn4SeS3 (P-43m)", "note": "It isn't settled in r²SCAN.", "HSE06": 2.37, "DD-RSH-CAM": 2.65}, {"member": "MgZnSe2 (P-4m2)", "note": "It was also given starting structures that our other runs suggested, which other members may have lacked.", "r²SCAN+rVV10": 2.33, "HSE06": 2.2, "DD-RSH-CAM": 2.61}], "agreement": {"margin": 0.05, "all methods": {"on_each_member's_sign": {"agree": 13, "disagree": 0}, "on_each_pair's_order": {"agree": 66, "disagree": 3, "too_close_to_tell": 4}}, "HSE06 against DD-RSH-CAM": {"on_each_member's_sign": {"agree": 12, "disagree": 0}, "on_each_pair's_order": {"agree": 59, "disagree": 2, "too_close_to_tell": 5}, "mean_difference": -0.184, "mean_absolute_difference_as_percent_of_the_mean_size": 11.3, "mean_absolute_difference_in_changes_between_members_as_percent_of_their_mean_size": 28.4}, "r²SCAN+rVV10 against DD-RSH-CAM": {"on_each_member's_sign": {"agree": 8, "disagree": 0}, "on_each_pair's_order": {"agree": 27, "disagree": 1}, "mean_difference": -0.0412, "mean_absolute_difference_as_percent_of_the_mean_size": 7.7, "mean_absolute_difference_in_changes_between_members_as_percent_of_their_mean_size": 22.2}}}, {"quantity": "the acceptor level, at which it turns negative, in eV above the valence-band top", "methods_and_checks": ["Each member is one guest atom in a supercell at one k-point, corrected for the cell's size, and usually by a larger cell in r²SCAN, which in narrow gaps has four. With VASP its structures were searched for in PBEsol and relaxed in r²SCAN, with rVV10 where that is named. The hybrids HSE06 and DD-RSH-CAM, in our DFT code, start mainly from those and from each other's, and r²SCAN's levels are set against HSE06's band edges, so the three aren't independent. Spin–orbit coupling is left out. Where an element has several sites, members may be on different ones. A value that isn't settled is left out, and the members' own records have further doubts. On 104 measured levels r²SCAN was 14% of the gap off on average, which passed our mark. It missed on 3d metals on a site and in Ge. On 105 measured levels HSE06 was 13% of the gap off on average, which passed our mark. It missed on 3d metals on a site, on interstitials and in Ge. On 98 measured levels DD-RSH-CAM was 16% of the gap off on average, which passed our mark. It missed on 3d metals on a site, on interstitials, in Ge, on single acceptors, on interstitial hydrogen and on 3d metals. The tests of the method as it's run here weren't blind: the calculation, and our rules for which values count, were refined after results on those cases had been seen, though nothing was fitted to them. In earlier blind tests against measurement, all three passed our mark on hydrogen and missed it on single donors, and r²SCAN passed it on 3d metals and missed it on single acceptors. A level in the gap is never negative, so the tally of signs says nothing here."], "members": [{"member": "PbSe (Fm-3m)", "note": "A hydrogen-like model gives it in r²SCAN+rVV10 and DD-RSH-CAM. A spread carrier makes it less sure in HSE06.", "r²SCAN+rVV10": 0.0, "HSE06": 0.03, "DD-RSH-CAM": 0.0}, {"member": "Bi2Se3 (R-3m)", "note": "It is (+5/−1) in each method.", "r²SCAN+rVV10": 0.22, "HSE06": 0.32, "DD-RSH-CAM": 0.24}, {"member": "As2Se3 (C2/m)", "note": "It is (+1/−1) in r²SCAN+rVV10 and DD-RSH-CAM. It isn't settled in HSE06. HSE06 isn't given the part of the larger supercell's change that it has already gained.", "r²SCAN+rVV10": 0.32, "DD-RSH-CAM": 0.35}, {"member": "InSe (R3m)", "note": "A spread carrier makes it less sure in HSE06. It isn't settled in DD-RSH-CAM.", "r²SCAN+rVV10": 0.15, "HSE06": 0.27}, {"member": "MoSe2 (P6_3/mmc)", "note": "A hydrogen-like model gives it in r²SCAN+rVV10. A spread carrier makes it less sure in HSE06 and DD-RSH-CAM.", "r²SCAN+rVV10": 0.08, "HSE06": 0.09, "DD-RSH-CAM": 0.13}, {"member": "GeSe (Pnma)", "note": "A spread carrier makes it less sure in HSE06 and DD-RSH-CAM.", "r²SCAN+rVV10": 0.16, "HSE06": 0.31, "DD-RSH-CAM": 0.33}, {"member": "CdSe (P6_3mc)", "note": "It rests on a trapped carrier's orbital in r²SCAN+rVV10.", "r²SCAN+rVV10": 0.97, "HSE06": 0.91, "DD-RSH-CAM": 1.2}, {"member": "Ge4Se3S (P-1)", "note": "A spread carrier makes it less sure in HSE06 and DD-RSH-CAM.", "r²SCAN+rVV10": 0.21, "HSE06": 0.36, "DD-RSH-CAM": 0.38}, {"member": "WSe2 (P6_3/mmc)", "note": "A hydrogen-like model gives it in r²SCAN+rVV10 and HSE06. A spread carrier makes it less sure in DD-RSH-CAM.", "r²SCAN+rVV10": 0.09, "HSE06": 0.09, "DD-RSH-CAM": 0.13}, {"member": "Ge4SeS3 (P-1)", "note": "A spread carrier makes it less sure in DD-RSH-CAM.", "r²SCAN+rVV10": 0.29, "HSE06": 0.47, "DD-RSH-CAM": 0.48}, {"member": "As2Se3 (P2_1/c)", "r²SCAN+rVV10": 1.02, "HSE06": 1.07, "DD-RSH-CAM": 1.13}, {"member": "GeSe2 (I-42d)", "r²SCAN+rVV10": 1.59, "HSE06": 1.67, "DD-RSH-CAM": 1.88}, {"member": "GeAsSe (Pnna)", "r²SCAN+rVV10": 1.35, "HSE06": 1.41, "DD-RSH-CAM": 1.46}, {"member": "ZnSe (F-43m)", "note": "It rests on a trapped carrier's orbital in r²SCAN.", "r²SCAN": 1.11, "HSE06": 0.98, "DD-RSH-CAM": 1.33}, {"member": "MgZn7Se8 (F-43m)", "note": "It rests on a trapped carrier's orbital in r²SCAN.", "r²SCAN": 1.17, "HSE06": 1.11, "DD-RSH-CAM": 1.47}, {"member": "MgZn3Se4 (P-43m)", "note": "It was also given starting structures that our other runs suggested, which other members may have lacked.", "r²SCAN": 1.34, "HSE06": 1.31, "DD-RSH-CAM": 1.67}, {"member": "Zn4SeS3 (P-43m)", "note": "It rests on a trapped carrier's orbital in r²SCAN.", "r²SCAN": 1.41, "HSE06": 1.33, "DD-RSH-CAM": 1.75}, {"member": "MgZnSe2 (P-4m2)", "note": "It was also given starting structures that our other runs suggested, which other members may have lacked.", "r²SCAN+rVV10": 1.61, "HSE06": 1.58, "DD-RSH-CAM": 2.0}], "agreement": {"margin": 0.05, "all methods": {"on_each_member's_sign": {"agree": 17, "disagree": 0, "too_close_to_tell": 1}, "on_each_pair's_order": {"agree": 127, "disagree": 6, "too_close_to_tell": 11}}, "DD-RSH-CAM against HSE06": {"on_each_member's_sign": {"agree": 15, "disagree": 0, "too_close_to_tell": 1}, "on_each_pair's_order": {"agree": 108, "disagree": 5, "too_close_to_tell": 7}, "mean_difference": 0.159, "mean_absolute_difference_as_percent_of_the_mean_size": 21.2, "mean_absolute_difference_in_changes_between_members_as_percent_of_their_mean_size": 30.3}, "r²SCAN+rVV10 against HSE06": {"on_each_member's_sign": {"agree": 12, "disagree": 0, "too_close_to_tell": 1}, "on_each_pair's_order": {"agree": 70, "disagree": 0, "too_close_to_tell": 8}, "mean_difference": -0.0646, "mean_absolute_difference_as_percent_of_the_mean_size": 11.9, "mean_absolute_difference_in_changes_between_members_as_percent_of_their_mean_size": 13.1}, "r²SCAN against HSE06": {"on_each_member's_sign": {"agree": 4, "disagree": 0}, "on_each_pair's_order": {"agree": 5, "disagree": 0, "too_close_to_tell": 1}, "mean_difference": 0.075, "mean_absolute_difference_as_percent_of_the_mean_size": 6.3, "mean_absolute_difference_in_changes_between_members_as_percent_of_their_mean_size": 25.6}}}, {"quantity": "formation energy from the elements at 0 K, with the Fermi level in mid-gap, in eV", "methods_and_checks": ["The guest comes from its element at 0 K, and any atom that it replaces returns to its own, so no compound limits their chemical potentials. The Fermi level is in the middle of HSE06's gap, and each method has its own lowest charge there. The elements have r²SCAN's structures and magnetic orders in each method, but for weak moments and moves worth under 0.05 eV, and any change that r²SCAN found in a larger supercell is added in each. Unless it's noted otherwise, the r²SCAN and rev-vdW-DF2 values are VASP's, shifted by our DFT code's difference from it on single points in r²SCAN. The HSE06 value comes from the same code and supercells as its levels, with no dispersion forces. The rev-vdW-DF2 value comes from single points in VASP on r²SCAN's structures and spins, at each charge within 0.5 eV of the lowest in r²SCAN. HSE06's and rev-vdW-DF2's formation energies haven't been checked against measurements."], "members": [{"member": "PbSe (Fm-3m)", "r²SCAN+rVV10": 1.71, "HSE06": 1.67, "rev-vdW-DF2": 1.65}, {"member": "Bi2Se3 (R-3m)", "r²SCAN+rVV10": 1.37, "HSE06": 1.34, "rev-vdW-DF2": 1.23}, {"member": "As2Se3 (C2/m)", "note": "HSE06 isn't given the part of the larger supercell's change that it has already gained.", "r²SCAN+rVV10": 0.91, "rev-vdW-DF2": 0.94}, {"member": "InSe (R3m)", "r²SCAN+rVV10": 1.84, "HSE06": 1.86, "rev-vdW-DF2": 1.7}, {"member": "MoSe2 (P6_3/mmc)", "r²SCAN+rVV10": 1.67, "HSE06": 1.53, "rev-vdW-DF2": 1.56}, {"member": "GeSe (Pnma)", "r²SCAN+rVV10": 1.33, "HSE06": 1.35, "rev-vdW-DF2": 1.3}, {"member": "CdSe (P6_3mc)", "r²SCAN+rVV10": 2.48, "HSE06": 2.66}, {"member": "Ge4Se3S (P-1)", "r²SCAN+rVV10": 1.33, "HSE06": 1.34, "rev-vdW-DF2": 1.32}, {"member": "WSe2 (P6_3/mmc)", "r²SCAN+rVV10": 1.84, "HSE06": 1.78, "rev-vdW-DF2": 1.76}, {"member": "Ge4SeS3 (P-1)", "r²SCAN+rVV10": 1.45, "HSE06": 1.46, "rev-vdW-DF2": 1.43}, {"member": "As2Se3 (P2_1/c)", "note": "The charge in mid-gap is 0 in r²SCAN+rVV10, 0 in HSE06, −1 in rev-vdW-DF2.", "r²SCAN+rVV10": 1.12, "HSE06": 1.18, "rev-vdW-DF2": 1.03}, {"member": "GeSe2 (I-42d)", "r²SCAN+rVV10": 1.35, "HSE06": 1.46, "rev-vdW-DF2": 1.22}, {"member": "GeAsSe (Pnna)", "r²SCAN+rVV10": 1.58, "HSE06": 1.65, "rev-vdW-DF2": 1.42}, {"member": "ZnSe (F-43m)", "r²SCAN": 2.65, "HSE06": 2.81, "rev-vdW-DF2": 2.55}, {"member": "MgZn7Se8 (F-43m)", "r²SCAN": 2.6, "HSE06": 2.75, "rev-vdW-DF2": 2.53}, {"member": "MgZn3Se4 (P-43m)", "note": "The charge in mid-gap is 0 in r²SCAN, −1 in HSE06, −1 in rev-vdW-DF2. It was also given starting structures that our other runs suggested, which other members may have lacked.", "r²SCAN": 2.94, "HSE06": 3.06, "rev-vdW-DF2": 2.81}, {"member": "Zn4SeS3 (P-43m)", "r²SCAN": 3.01, "HSE06": 3.17, "rev-vdW-DF2": 2.85}, {"member": "MgZnSe2 (P-4m2)", "note": "It was also given starting structures that our other runs suggested, which other members may have lacked.", "r²SCAN+rVV10": 3.14, "HSE06": 3.25, "rev-vdW-DF2": 3.04}], "agreement": {"margin": 0.1, "all methods": {"on_each_member's_sign": {"agree": 18, "disagree": 0}, "on_each_pair's_order": {"agree": 123, "disagree": 1, "too_close_to_tell": 20}}, "rev-vdW-DF2 against HSE06": {"on_each_member's_sign": {"agree": 16, "disagree": 0}, "on_each_pair's_order": {"agree": 101, "disagree": 1, "too_close_to_tell": 18}, "mean_difference": -0.141, "mean_absolute_difference_as_percent_of_the_mean_size": 7.3, "mean_absolute_difference_in_changes_between_members_as_percent_of_their_mean_size": 15.6}, "r²SCAN+rVV10 against HSE06": {"on_each_member's_sign": {"agree": 13, "disagree": 0}, "on_each_pair's_order": {"agree": 64, "disagree": 0, "too_close_to_tell": 14}, "mean_difference": -0.0246, "mean_absolute_difference_as_percent_of_the_mean_size": 3.8, "mean_absolute_difference_in_changes_between_members_as_percent_of_their_mean_size": 16.4}, "r²SCAN against HSE06": {"on_each_member's_sign": {"agree": 4, "disagree": 0}, "on_each_pair's_order": {"agree": 4, "disagree": 0, "too_close_to_tell": 2}, "mean_difference": -0.148, "mean_absolute_difference_as_percent_of_the_mean_size": 5.0, "mean_absolute_difference_in_changes_between_members_as_percent_of_their_mean_size": 8.6}}}]}